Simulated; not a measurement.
{"formula": "Pb2MgTeO6", "space_group": "Fm-3m", "property": "surface energy and band edges", "of": {"face": "(1 1 0)", "termination": "2 O, with Pb2MgTeO2 at 1.36 Å beneath it as cut"}, "method": {"name": "r²SCAN on a slab, with HSE06 for the band edges that are marked so", "program": "dft", "known_error": "In our tests on ten faces, ionisation energies were on average 0.4 eV off in HSE06 and 0.8 in r²SCAN, and up to 1.1 and 1.7 too low (MgO), and seven faces' affinities 0.3 and 0.4 eV off on average, and up to 0.9 and 1.2; the surface energy is untested."}, "notes": ["The cut parts a slightly buckled plane of atoms, and a face that ends in the whole plane can have very different values.", "The cut breaks 26.6 Pb–O (2.82 Å) and 8.9 Mg–O (2.07 Å) bonds per nm², for the two new faces together.", "The slab is bare and stoichiometric. A learned potential (PET-OMat) chose its cut and starting positions, from which r²SCAN relaxed it, with its middle held. A reconstruction may have been missed.", "The remaining notes are on the crystal's structure and ground state.", "The gap in r²SCAN is typically 20 to 30% too narrow, by our tests.", "With spin–orbit coupling a gap in r²SCAN is usually too narrow, so it needn't be nearer the real one than the gap without."], "caution": "Some of these results are doubtful; see the notes after them.", "values": {"surface_energy_J_per_m2": 0.9, "ionisation_energy_eV": 6.52, "electron_affinity_eV": 3.16, "ionisation_energy_hse06_eV": 6.98, "electron_affinity_hse06_eV": 2.84, "gap_at_face_eV": 3.36, "tensile_surface_stress_averaged_over_directions_N_per_m": 0.9, "outer_atoms_move_out_from_slab_middle_A": {"O": -0.07}}, "structure": {"cell": {"a": 7.985}, "sites": [["Pb", "8c", 0.25, 0.25, 0.25], ["Mg", "4a", 0, 0, 0], ["Te", "4b", 0.5, 0.5, 0.5], ["O", "24e", 0.2595, 0, 0]], "relaxed_in": "r²SCAN", "starting_structure": "a measured one from the Crystallography Open Database", "slab": {"atoms": 60, "thickness_A": 16.9, "surface_cell": {"a": 5.65, "b": 7.99, "gamma": 90.0}}}, "ground_state": {"method": "r²SCAN", "program": "dft", "energy_above_hull_meV_per_atom": 6, "magnetic_order": "none"}, "notes_on_the_results": {"notes": ["Relaxed in a learned potential, the crystal itself gains a little by distorting, which may have lowered this surface energy by up to 0.05 J/m².", "The values leave out spin–orbit coupling, which takes the crystal's gap from 3.36 to 3.19 eV, and can move both band edges."]}, "run_times": {"this_property": ["The learned potential PET-OMat, first guess at the structure, which DFT may not use (10 atoms): 10 s on 4 vCPUs (AMD EPYC).", "The learned potential PET-OMat, screening and relaxations of candidate slabs, 3 runs (at most 128 atoms): from 2.1 min (1 face) to 9.8 min (8 faces) on 16 vCPUs (AMD EPYC), summing to 15 min.", "r²SCAN relaxation in a fixed cell, 6 runs (cell with vacuum): from 9 s (30 atoms, 9 k-points, 4 steps) to 72 s (100 atoms, 6 k-points, 10 steps) on 16 vCPUs, summing to 2.8 min.", "r²SCAN single point, 7 runs: from 7 s (10 atoms, 108 k-points) to 33 s (40 atoms, 12 k-points, cell with vacuum) on 4 vCPUs (AMD EPYC), summing to 2.3 min.", "r²SCAN single point, 5 runs (cell with vacuum): from 12 s (60 atoms, 6 k-points) to 44 s (100 atoms, 12 k-points) on 16 vCPUs (AMD EPYC), summing to 1.9 min.", "r²SCAN single point with band energies, 3 runs (cell with vacuum): from 33 s (50 atoms, 16 k-points, bands at 28 k-points) to 93 s (100 atoms, 12 k-points, bands at 18 k-points) on 16 vCPUs (AMD EPYC), summing to 2.7 min.", "r²SCAN single point with band energies (10 atoms, 4×4×4 k-mesh, bands at 1 k-point): 5 s on 4 vCPUs (AMD EPYC).", "HSE06 single point (10 atoms, 4×4×4 k-mesh): 7 s on 16 vCPUs (AMD EPYC).", "HSE06 single point, 3 runs (cell with vacuum): from 27 s (30 atoms, 9 k-points) to 1.7 min (60 atoms, 6 k-points) on 16 vCPUs (AMD EPYC), summing to 2.9 min.", "Together these used 7.0 vCPU-hours.", "These runs were for 3 cuts of its faces together."]}}